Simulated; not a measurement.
{"formula": "Y2Ni4Sn3", "space_group": "Cmce", "property": "electric field gradients and quadrupole couplings", "method": {"name": "r²SCAN", "program": "our DFT code", "known_error": "In our tests on 74 crystals, 83 quadrupole couplings of various elements lay typically 10% from the measured ones, and within 25% four times in five, though small ones can be far off."}, "notes": ["The gradients are for atoms at rest. Vzz is the tensor's principal value of largest size. A coupling is the size of eQVzz/h, for the isotope's tabulated quadrupole moment Q (Stone, IAEA, INDC(NDS)-0833, 2021). A site's number counts its element's sites in the structure's order.", "Spin–orbit coupling is left out, which can move the gradients at and beside Sn. In our tests it moved some heavy elements' by next to nothing, and Bi's in Bi₂Se₃ by over half."], "caution": "Some of these results are doubtful; see the notes after them.", "structure": {"cell": {"a": 5.885, "b": 15.902, "c": 6.914}, "sites": [["Y", "8f", 0, 0.1025, 0.4137], ["Ni", "8e", 0.25, 0.4257, 0.25], ["Ni", "8f", 0, 0.1636, 0.0085], ["Sn", "4a", 0, 0, 0], ["Sn", "8e", 0.25, 0.2615, 0.25]], "relaxed_in": "r²SCAN", "starting_structure": "a calculated one from the Alexandria database"}, "values": {"sites": {"Y": {"Vzz_1e21_V_per_m2": 5.58, "asymmetry": 0.04}, "Ni1": {"Vzz_1e21_V_per_m2": 6.11, "asymmetry": 0.28, "Vzz_axis": "towards a neighbouring Y", "isotope": "61Ni", "quadrupole_coupling_size_MHz": 23.9, "highest_NQR_line_MHz": 12.1}, "Ni2": {"Vzz_1e21_V_per_m2": 1.69, "asymmetry": 0.56, "Vzz_axis": "at 50° to its shortest bond (to Sn)", "isotope": "61Ni", "quadrupole_coupling_size_MHz": 6.62, "highest_NQR_line_MHz": 3.47}, "Sn1": {"Vzz_1e21_V_per_m2": -5.11, "asymmetry": 0.56}, "Sn2": {"Vzz_1e21_V_per_m2": -14.9, "asymmetry": 0.92}}}, "ground_state": {"method": "r²SCAN", "program": "our DFT code", "energy_above_hull_meV_per_atom": 89, "magnetic_order": "none"}, "notes_on_the_results": {"notes": ["By Löwdin's projections, Ni1's d orbitals hold 8.97 electrons, and dxy + dx²−y² − (dxz + dyz)/2 − dz² is 0.00, with z along the axis of Vzz; Ni2's d orbitals hold 8.94 electrons, and dxy + dx²−y² − (dxz + dyz)/2 − dz² is +0.07, with z along the axis of Vzz. These counts move charge from anions to cations, so they compare only between sites with like neighbours, and to about 0.03 electron. A positive imbalance makes Vzz more positive, but uneven p orbitals, which aren't counted, often outweigh it.", "The gradient at Ni1 and Ni2 is less sure than the known error says. In our repeats of gradients over 0.3 × 10²¹ V/m² that passed our other checks, our DFT code's and VASP's sizes differed by over a quarter at 17 of 48 sites of Ni and 12 of 44 of Ir, against 4% of all others.", "At Y, Sn1 and Sn2, a coarser mesh of k-points may change the gradient by up to a quarter, or by 0.04 × 10²¹ V/m² where it is small.", "Where the asymmetry is near 1, Vzz's sign and axis say little."]}, "run_times": {"this_property": ["Our DFT code, r²SCAN single point with electric field gradients, 2 runs (18 atoms): 25 s (320 k-points) and 45 s (576 k-points) on 16 vCPUs (Intel Xeon).", "Our DFT code, r²SCAN single point (18 atoms, 320 k-points): 42 s on 16 vCPUs (Intel Xeon).", "Together these used 30 vCPU-minutes."]}}